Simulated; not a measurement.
{"formula": "HoCu3Fe4O12", "space_group": "Im-3", "property": "phonon spectrum", "method": {"name": "harmonic phonons by finite displacements in r²SCAN+U", "program": "Our DFT code for the forces and phonopy 4.13 for the interpolation, with our own scripts for the force constants and sums", "known_error": "In our tests of r²SCAN on magnetic insulators, mostly with a U, the highest optical frequency at Γ, without any longitudinal shift, was typically 1% from the measured one and at worst 35% (17 crystals), and the entropy, which lacks the spins' part, up to 22% too low (4)."}, "notes": ["The force constants are from frozen waves at 3 distinct wavevectors, on a superlattice that is at least 12 Å across.", "The LO–TO splitting is from Born charges and ε∞ found by perturbation theory in our DFT code with PBEsol+U, on the crystal as relaxed in PBEsol+U, with a U of 3.5 eV on Fe, so the longitudinal modes and the highest frequency are less sure than the rest.", "The sums over the modes are given whether or not the crystal survives to each temperature, and leave out anharmonicity, thermal expansion and the spins' part.", "The sums also lack the part of the 4f electrons that are held in the core.", "An instability between the calculated wavevectors could be missed, as could a weak one to a uniform strain.", "The Debye temperature is that of a Debye spectrum with the same mean frequency, and can lie far from the usual one, which rests on the sound waves.", "The dispersion's lines are in the reciprocal axes of the conventional cell, and run from Γ up to the wave that doubles the primitive cell. A point with * is interpolated, which is least sure for the lowest branches, and can make a real mode imaginary. At ζ = 0 the longitudinal modes have their shift for that direction.", "Our tests of these vibrations against measurement had no crystal with a partly filled 4f shell in the core.", "The remaining notes are on the crystal's structure and ground state.", "The measured crystal that matches it was made under high pressure, and may be only metastable at normal pressure.", "Ho is calculated as trivalent, with its 4f electrons held in the core, so their moment and levels are left out. Its PAW file is pslibrary's, regenerated with an added f projector that was set by agreement with VASP.", "r²SCAN binds monovalent Cu in oxides too weakly against divalent Cu and the metal, by about 0.1 eV for each Cu atom in our test against measurement. So it makes Cu₂O unstable against CuO and Cu, though the real one is stable.", "In our tests on oxides, the gap in r²SCAN with a U missed measured ones by 0.5 eV on average, and was about as often too wide as too narrow.", "r²SCAN+U can choose the wrong magnetic order, or give one to a crystal that really has none."], "values": {"has_imaginary_modes": false, "highest_frequency_cm-1": 644, "optical_frequencies_at_gamma_cm-1": [48, 48, 48, 151, 151, 151, 164, 164, 172, 172, 172, 207, 222, 222, 222, 233, 233, 233, 274, 274, 274, 309, 309, 309, 334, 334, 334, 335, 335, 419, 419, 419, 445, 445, 445, 457, 485, 485, 485, 501, 501, 501, 501, 522, 522, 570, 591, 591, 591, 597, 597, 597, 605, 605, 612, 612, 612], "frequencies_at_zone_boundary_cm-1": {"N": [51, 66, 92, 114, 116, 132, 138, 152, 160, 163, 175, 176, 195, 196, 203, 213, 215, 238, 238, 241, 243, 257, 261, 273, 275, 298, 307, 323, 328, 329, 353, 371, 392, 403, 410, 448, 449, 469, 472, 477, 482, 489, 492, 496, 517, 526, 530, 551, 552, 555, 572, 586, 593, 600, 612, 612, 628, 630, 637, 644], "H": [90, 90, 90, 130, 130, 130, 162, 162, 162, 183, 183, 183, 184, 184, 184, 196, 196, 196, 228, 228, 228, 291, 291, 294, 294, 294, 303, 303, 303, 313, 387, 387, 412, 412, 412, 457, 457, 457, 460, 464, 464, 496, 496, 496, 503, 503, 503, 561, 561, 561, 583, 603, 603, 603, 604, 604, 610, 641, 641, 641]}, "dispersion_cm-1": {"(ζ, 0, 0)": {"ζ = 0": [0, 0, 0, 48, 48, 62, 151, 151, 152, 164, 164, 172, 172, 172, 207, 222, 222, 222, 233, 233, 237, 274, 274, 296, 309, 309, 310, 334, 334, 335, 335, 339, 419, 419, 424, 445, 445, 445, 457, 485, 485, 485, 501, 501, 501, 522, 522, 569, 570, 591, 591, 597, 597, 597, 599, 605, 605, 612, 612, 612], "ζ = 1/2*": [67, 69, 79, 90, 96, 149, 152, 154, 156, 166, 167, 170, 179, 180, 197, 202, 219, 222, 232, 244, 254, 259, 262, 278, 295, 303, 314, 321, 323, 326, 363, 372, 402, 407, 410, 453, 456, 457, 461, 464, 480, 497, 501, 502, 504, 515, 539, 540, 546, 568, 580, 599, 601, 601, 606, 606, 612, 629, 632, 643], "ζ = 1": [90, 90, 90, 130, 130, 130, 162, 162, 162, 183, 183, 183, 184, 184, 184, 196, 196, 196, 228, 228, 228, 291, 291, 294, 294, 294, 303, 303, 303, 313, 387, 387, 412, 412, 412, 457, 457, 457, 460, 464, 464, 496, 496, 496, 503, 503, 503, 561, 561, 561, 583, 603, 603, 603, 604, 604, 610, 641, 641, 641]}, "(ζ, ζ, 0)": {"ζ = 0": [0, 0, 0, 48, 48, 62, 151, 151, 152, 164, 164, 172, 172, 172, 207, 222, 222, 222, 233, 233, 237, 274, 274, 296, 309, 309, 310, 334, 334, 335, 335, 339, 419, 419, 424, 445, 445, 445, 457, 485, 485, 485, 501, 501, 501, 522, 522, 569, 570, 591, 591, 597, 597, 597, 599, 605, 605, 612, 612, 612], "ζ = 1/4*": [43, 55, 70, 75, 78, 122, 151, 152, 159, 160, 167, 169, 176, 186, 198, 206, 208, 233, 237, 239, 247, 271, 274, 290, 295, 303, 311, 324, 329, 332, 344, 351, 410, 410, 416, 448, 452, 458, 461, 474, 480, 493, 494, 501, 507, 524, 530, 550, 561, 573, 581, 587, 598, 601, 608, 610, 617, 618, 628, 632], "ζ = 1/2": [51, 66, 92, 114, 116, 132, 138, 152, 160, 163, 175, 176, 195, 196, 203, 213, 215, 238, 238, 241, 243, 257, 261, 273, 275, 298, 307, 323, 328, 329, 353, 371, 392, 403, 410, 448, 449, 469, 472, 477, 482, 489, 492, 496, 517, 526, 530, 551, 552, 555, 572, 586, 593, 600, 612, 612, 628, 630, 637, 644]}, "(ζ, ζ, ζ)": {"ζ = 0": [0, 0, 0, 48, 48, 62, 151, 151, 152, 164, 164, 172, 172, 172, 207, 222, 222, 222, 233, 233, 237, 274, 274, 296, 309, 309, 310, 334, 334, 335, 335, 339, 419, 419, 424, 445, 445, 445, 457, 485, 485, 485, 501, 501, 501, 522, 522, 569, 570, 591, 591, 597, 597, 597, 599, 605, 605, 612, 612, 612], "ζ = 1/2*": [70, 70, 70, 130, 130, 145, 145, 145, 167, 167, 167, 183, 183, 183, 210, 239, 239, 239, 245, 245, 245, 251, 251, 265, 286, 286, 286, 326, 326, 326, 368, 368, 368, 398, 398, 445, 464, 464, 477, 477, 477, 501, 501, 501, 520, 520, 520, 539, 562, 562, 562, 595, 595, 603, 603, 603, 632, 641, 641, 641], "ζ = 1": [90, 90, 90, 130, 130, 130, 162, 162, 162, 183, 183, 183, 184, 184, 184, 196, 196, 196, 228, 228, 228, 291, 291, 294, 294, 294, 303, 303, 303, 313, 387, 387, 412, 412, 412, 457, 457, 457, 460, 464, 464, 496, 496, 496, 503, 503, 503, 561, 561, 561, 583, 603, 603, 603, 604, 604, 610, 641, 641, 641]}}, "density_of_states": {"bin_width_cm-1": 40, "percent_of_modes": [0, 4, 4, 7, 10, 8, 7, 7, 5, 3, 4, 9, 8, 7, 6, 10, 1]}, "mean_frequency_cm-1": 361, "mean_frequency_by_element_cm-1": {"Ho": 84, "Cu": 270, "Fe": 255, "O": 443}, "debye_temperature_of_the_mean_frequency_K": 693, "widest_gap_cm-1": 21, "branch_groups": [{"branches": 35, "range_cm-1": [0, 424], "kinetic_energy_percent": {"O": 38, "Fe": 32, "Cu": 22}}, {"branches": 25, "range_cm-1": [445, 644], "kinetic_energy_percent": {"O": 91}}], "zero_point_energy_meV_per_atom": 67.2, "vibrational_free_energy_meV_per_atom": {"50 K": 67, "100 K": 66, "200 K": 58, "298 K": 42, "600 K": -41, "1000 K": -206}, "vibrational_entropy_J_per_K_mol_atoms": {"50 K": 1.1, "100 K": 4.1, "200 K": 11.6, "298 K": 18.4, "600 K": 33.4, "1000 K": 45.5}, "isochoric_heat_capacity_J_per_K_mol_atoms": {"50 K": 2.4, "100 K": 7.1, "200 K": 14.8, "298 K": 19.0, "600 K": 23.1, "1000 K": 24.3}, "isochoric_specific_heat_at_298_K_J_per_g_K": 0.493, "mean_on_site_force_constant_N_per_m": {"Ho": 99, "Cu": 360, "Fe": 246, "O": 207}, "rms_displacement_along_one_axis_at_298_K_Å": {"Ho": 0.096, "Cu": 0.06, "Fe": 0.063, "O": 0.075}, "rms_displacement_along_one_axis_at_0_K_Å": {"Ho": 0.038, "Cu": 0.036, "Fe": 0.038, "O": 0.054}}, "structure": {"cell": {"a": 7.357}, "sites": [["Ho", "2a", 0, 0, 0], ["Cu", "6b", 0, 0.5, 0.5], ["Fe", "8c", 0.25, 0.25, 0.25], ["O", "24g", 0, 0.1644, 0.3078]], "relaxed_in": "r²SCAN+U (U = 2.5 eV on Fe)", "starting_structure": "a measured one from the Crystallography Open Database"}, "ground_state": {"method": "r²SCAN+U", "program": "our DFT code", "energy_above_hull_meV_per_atom": 28, "magnetic_order_without_4f_moments": "antiferromagnetic"}, "notes_on_the_results": {"notes": ["The optical frequencies at Γ are without the shift of the longitudinal modes, which takes none above the highest.", "The zone's boundary is listed only where a wave doubles the cell. The softest mode there has 90% of its kinetic energy on Ho, and moves the atoms mostly across the wavevector. Ho moves furthest.", "The forces are those of its calculated antiferromagnetic order at 0 K."]}, "run_times": {"this_property": ["Our DFT code, r²SCAN+U single point, 30 runs (spin-polarised): from 26 s (40 atoms, 108 k-points) to 6.5 min (80 atoms, 54 k-points) on 16 vCPUs, summing to 1.9 h.", "Our DFT code, PBEsol+U single point (40 atoms, 3×3×3 k-mesh, spin-polarised): 23 s on 4 vCPUs (AMD EPYC).", "Our DFT code, PBEsol+U single point, 2 runs (40 atoms, spin-polarised): 16 s (5×5×5 k-mesh) and 19 s (128 k-points) on 16 vCPUs (AMD EPYC).", "Our DFT code, PBEsol+U relaxation (40 atoms, 54 k-points, spin-polarised, 6 steps): 61 s on 16 vCPUs (AMD EPYC).", "Our DFT code, PBEsol+U single point with band energies, 2 runs (40 atoms, 5×5×5 k-mesh, spin-polarised): 28 s (bands at 19 k-points) and 37 s (bands at 37 k-points) on 16 vCPUs (AMD EPYC).", "Our DFT code, PBEsol+U DFPT permittivity and Born charges with their ground state (40 atoms, 5×5×5 k-mesh, 8×8×8 k-mesh for the field's response in a reduced basis, spin-polarised): 7.5 min on 32 vCPUs (AMD EPYC).", "phonopy, phonon spectrum and thermal properties from given force constants (20 atoms): 3 s on 4 vCPUs (AMD EPYC).", "phonopy, phonon density of states from given force constants (20 atoms): 2 s on 4 vCPUs (AMD EPYC).", "phonopy, phonon dispersion from given force constants (20 atoms): 2 s on 4 vCPUs (AMD EPYC).", "Together these used 35 vCPU-hours."]}}